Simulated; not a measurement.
{"formula": "CeEuAgTe3", "space_group": "Cmcm", "property": "Bader charges", "method": {"name": "r²SCAN+rVV10, with Bader's analysis of the density", "program": "our DFT code", "known_error": "In our tests on over 100 crystals, our DFT code's and VASP's mean charges of an element differed by 0.01 e in the median, and by about 0.3 e at most, in perchlorates, where our DFT code's match a calculation with all the electrons."}, "notes": ["Sites are numbered by element in the order of the structure's list, and are given only where an element's atoms differ by 0.05 e or more.", "A Bader charge is not an oxidation state: in a salt it's usually smaller, and in an alloy it also counts how the atoms share the space.", "Our own script averages the atoms' charges, and gives any maximum of the density on a bond between two like atoms of a non-metal or metalloid to those atoms.", "The values leave out spin–orbit coupling.", "The remaining notes are on the crystal's structure and ground state.", "r²SCAN leaves the 4f electron of trivalent Ce at the Fermi level, which can make an insulator a metal. A partly filled 4f shell has several states in r²SCAN, and a calculation can end in one that is up to 0.1 eV per atom above the lowest. r²SCAN can make the volume of a compound of divalent Eu 5% too small.", "r²SCAN puts europium's filled 4f states too high, so the real gap may be much wider than r²SCAN's.", "The ground state's two gaps alone don't show whether spin–orbit coupling has inverted the bands.", "With spin–orbit coupling a gap in r²SCAN+rVV10 is usually too narrow, unless the bands are inverted, so it needn't be nearer the real one than the gap without.", "r²SCAN+rVV10 can choose the wrong magnetic order, or give one to a crystal that really has none."], "caution": "The crystal's structure or ground state is in some doubt; see the notes after the results.", "values": {"mean_charges_e": {"Ag": -0.03, "Ce": 1.67, "Eu": 1.44, "Te": -1.03}, "charges_of_unlike_sites_e": {"Te1": -0.98, "Te2": -1.05}, "mean_basin_volumes_Å3": {"Ag": 22.4, "Ce": 22.2, "Eu": 22.6, "Te": 40.5}}, "structure": {"cell": {"a": 4.45, "b": 14.597, "c": 11.62}, "sites": [["Ag", "4c", 0, 0.4752, 0.25], ["Ce", "4a", 0, 0, 0], ["Eu", "4c", 0, 0.7594, 0.25], ["Te", "4c", 0, 0.0937, 0.25], ["Te", "8f", 0, 0.3521, 0.0664]], "relaxed_in": "r²SCAN+rVV10", "starting_structure": "a calculated one from the Open Quantum Materials Database"}, "ground_state": {"method": "r²SCAN+rVV10", "program": "our DFT code", "energy_above_hull_meV_per_atom": 10, "magnetic_order": "ferromagnetic", "kind_of_order_is_decided_in_this_method": false}, "notes_on_the_results": {"notes": ["The remaining notes are on the crystal's structure and ground state.", "The magnetic order is undecided, since the states that were compared may fill their orbitals differently."]}, "run_times": {"this_property": ["Our DFT code, r²SCAN+rVV10 single point with Bader charges (12 atoms, 120 k-points, spin-polarised): 90 s on 16 vCPUs (Intel Xeon)."]}}